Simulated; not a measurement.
{"formula": "PdPtAuSn", "space_group": "I-4m2", "property": "Mössbauer parameters", "of": {"nucleus": "119Sn"}, "method": {"name": "r²SCAN", "program": "dft", "known_error": "In our tests its isomer shifts missed 27 measured ones by 0.12 mm/s on average, and its splittings were typically a quarter off, and too large for tin(II)."}, "notes": ["The parameters are for atoms at rest. Velocities are for the γ ray of 23.87 keV. The splitting has the sign of eQVzz, for the excited level's tabulated quadrupole moment Q of −132 mb (Stone, IAEA, INDC(NDS)-0833, 2021).", "The isomer shift is against CaSnO₃ or SnO₂, from the density at the nucleus by a straight line that is fitted to the measured shifts of 27 sites. How well it ranks similar crystals hasn't been tested.", "Spin–orbit coupling is left out, which can move the gradients at and beside Pt, Au and Sn. In our tests it moved some heavy elements' by next to nothing, and Bi's in Bi₂Se₃ by over half."], "structure": {"cell": {"a": 4.19, "c": 7.705}, "sites": [["Pd", "2a", 0, 0, 0], ["Pt", "2b", 0, 0, 0.5], ["Au", "2c", 0, 0.5, 0.25], ["Sn", "2d", 0, 0.5, 0.75]], "relaxed_in": "r²SCAN", "starting_structure": "a calculated one from the Alexandria database"}, "values": {"sites": {"Sn": {"isomer_shift_mm_per_s": 1.43, "quadrupole_splitting_mm_per_s": 0.49, "Vzz_1e21_V_per_m2": -5.93, "asymmetry": 0, "Vzz_axis": "along c"}}}, "ground_state": {"method": "r²SCAN", "program": "dft", "energy_above_hull_meV_per_atom": 99, "magnetic_order": "none"}, "notes_on_the_results": {"notes": ["By Löwdin's projections, Sn's valence shell holds 1.42 s and 2.79 p electrons, of which the p orbital along the axis of Vzz holds 0.97 electrons, and the two across it 0.91 each on average. These counts move charge from anions to cations, so they compare only between sites with like neighbours, and to about 0.03 electron. In our tests an imbalance of under 0.2 electron followed the gradient poorly. In a few test crystals an s electron was worth about +3.6 mm/s of shift, and a p electron −0.4."]}, "run_times": {"this_property": ["r²SCAN single point with electric field gradients (4 atoms, 16,000 k-points): 26 s on 16 vCPUs (AMD EPYC).", "r²SCAN single point with electric field gradients (4 atoms, 6,400 k-points): 45 s on 4 vCPUs (AMD EPYC).", "r²SCAN single point (4 atoms, 3,456 k-points): 75 s on 4 vCPUs (Intel Xeon).", "Together these used 15 vCPU-minutes."]}}